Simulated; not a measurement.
{"formula": "InI", "space_group": "Cmcm", "property": "an insulator's quasiparticle gap, with spin–orbit coupling", "method": {"name": "G₀W₀ with spin–orbit coupling, starting from the crystal as relaxed in r²SCAN+rVV10", "program": "dft", "run_in": "G₀W₀ with spin–orbit coupling", "as_run": ["G₀W₀ from r²SCAN, by the DFT code, on the structure that r²SCAN+rVV10 relaxed in the DFT code, with the screening's full dependence on frequency and without phonons. Each band edge is then moved as spin–orbit coupling moves it in r²SCAN."], "by_quantity": ["band gap, least direct gap: G₀W₀ from r²SCAN, plus r²SCAN's shift by spin–orbit coupling"], "in_general": "One step of many-body perturbation theory corrects the band edges, usually r²SCAN's. With elements beyond Ni, each then moves as spin–orbit coupling moves it in r²SCAN. Excitons and phonons are left out. On 23 heavy-atom crystals it missed measured gaps by 0.2 eV on average and 0.9 at worst, mostly too wide. Beyond those, CsF's was 0.8 too narrow. Copper's filled d levels make gaps about 1 eV too narrow, probably partly because our basis is incomplete. The DFT code calculates the quasiparticle levels, and r²SCAN's with and without the coupling. Our own scripts extrapolate the first in plane waves and k-points, interpolate them onto the crystal's denser bands, and add the coupling's effect.", "caveats": ["No parameter was fitted to measurement, but r²SCAN is G₀W₀'s usual start here because it came nearest to measured gaps in tests, which may have included this crystal."]}, "notes": ["G₀W₀ from r²SCAN, by the DFT code, on the structure that r²SCAN+rVV10 relaxed in the DFT code, with the screening's full dependence on frequency and without phonons. Each band edge is then moved as spin–orbit coupling moves it in r²SCAN."], "caution": "Some of these results are doubtful; see the notes after them.", "values": {"band_gap_by_G₀W₀_plus_r²SCAN's_shift_by_spin–orbit_coupling_in_eV": 1.87, "least_direct_gap_by_G₀W₀_plus_r²SCAN's_shift_by_spin–orbit_coupling_in_eV": 2.0, "excess_of_the_least_direct_gap_over_the_band_gap_by_G₀W₀_plus_r²SCAN's_shift_by_spin–orbit_coupling_in_eV": 0.13}, "structure": {"cell": {"a": 4.831, "b": 12.653, "c": 4.711}, "sites": [["In", "4c", 0, 0.0995, 0.25], ["I", "4c", 0, 0.353, 0.25]], "relaxed_in": "r²SCAN+rVV10", "starting_structure": "a measured one from the Crystallography Open Database"}, "notes_on_the_results": {"notes": ["Band gap in G₀W₀, with spin–orbit coupling: 1.87 eV, indirect, from a point near k = (0.57, 0, 0) to a point near k = (0, 1, 0.32). The least direct gap is 2.00 eV, at a point near k = (0, 1, 0.31). Here k is in the reciprocal axes of the conventional cell. Without the coupling the band gap is 1.92 eV. The steps and the error that follow are of that gap.", "In r²SCAN without rVV10, G₀W₀'s two edge states lie 1.26 eV apart. With bare exact exchange in place of r²SCAN's exchange and correlation they would lie 5.1 eV apart, so screening takes back 3.2 eV. The quasiparticles' weights Z are 0.78 at the top and 0.79 at the bottom.", "Convergence: 162 k-points, with the screening and the empty bands cut off at 100 eV, give an unconverged 1.76 eV. Extrapolating the mesh, from 75 and 162 points, changes that by +0.01 eV. Extrapolating the basis, by runs with harder PAW files and cutoffs of up to 260 eV on a coarser mesh, and by a remainder that is fitted to higher cutoffs in small cells, changes it by +0.14 eV. An edge lies between the mesh's points, where the correction is interpolated. The numerical error is about ±0.07 eV, mostly from the basis."], "on_the_method": {"caveats": ["An edge lies between the mesh's points, where the correction is interpolated. The numerical error is about ±0.07 eV, mostly from the basis."], "uncertainty_of_the_calculation": {"band gap": "0.07 eV"}}}, "run_times": {"this_calculation": ["G₀W₀@r²SCAN quasiparticle energies with their ground state, 5 runs (4 atoms): from 16 s (2×2×2 k-mesh, 357 bands, 100 eV screening cutoff) to 6.4 min (2×2×2 k-mesh, 1,409 bands, 260 eV screening cutoff) on 4 vCPUs, summing to 13 min.", "G₀W₀@r²SCAN quasiparticle energies with their ground state (4 atoms, 162 k-points, 357 bands, 100 eV screening cutoff): 14 min on 16 vCPUs (Intel Xeon).", "r²SCAN+rVV10 single point with band energies, 2 runs (4 atoms, 75 k-points): 6 s (bands at 52 k-points) and 6 s (bands at 5 k-points) on 4 vCPUs.", "r²SCAN single point, 2 runs (4 atoms): 2 s (75 k-points) and 6 s (256 k-points) on 4 vCPUs.", "r²SCAN single point with band energies, 4 runs (4 atoms, 75 k-points): from 2 s (bands at 4 k-points) to 11 s (bands at 21 k-points) on 4 vCPUs, summing to 27 s.", "r²SCAN+SOC single point with band energies (4 atoms, 75 k-points, with a search for the band edges over many further k-points): 2.1 min on 4 vCPUs (Intel Xeon 6975P-C).", "Together these used 4.8 vCPU-hours."]}}